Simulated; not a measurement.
{"formula": "Y2Ge2O7", "space_group": "Fd-3m", "property": "electric field gradients and quadrupole couplings", "method": {"name": "r²SCAN", "program": "dft", "known_error": "In our tests on 74 crystals, 83 quadrupole couplings of various elements lay typically 10% from the measured ones, and within 25% four times in five, though small ones can be far off."}, "notes": ["The gradients are for atoms at rest. Vzz is the tensor's principal value of largest size. A coupling is the size of eQVzz/h, for the isotope's tabulated quadrupole moment Q (Stone, IAEA, INDC(NDS)-0833, 2021). A site's number counts its element's sites in the structure's order.", "The remaining notes are on the crystal's structure and ground state.", "The gap in r²SCAN is typically 20 to 30% too narrow, by our tests."], "caution": "Some of these results are doubtful; see the notes after them.", "values": {"sites": {"Y": {"Vzz_1e21_V_per_m2": -13.3, "asymmetry": 0.0}, "Ge": {"Vzz_1e21_V_per_m2": 1.43, "asymmetry": 0.0, "isotope": "73Ge", "quadrupole_coupling_size_MHz": 6.76, "highest_NQR_line_MHz": 1.13}, "O1": {"Vzz_1e21_V_per_m2": 0.0}, "O2": {"Vzz_1e21_V_per_m2": 7.13, "asymmetry": 0.89, "Vzz_axis": "along ⟨110⟩", "isotope": "17O", "quadrupole_coupling_size_MHz": 4.41, "highest_NQR_line_MHz": 1.19}}}, "structure": {"origin_choice": 2, "cell": {"a": 9.915}, "sites": [["Y", "16c", 0, 0, 0], ["Ge", "16d", 0.5, 0.5, 0.5], ["O", "8a", 0.125, 0.125, 0.125], ["O", "48f", 0.4236, 0.125, 0.125]], "relaxed_in": "r²SCAN", "starting_structure": "a calculated one from the Materials Project"}, "ground_state": {"method": "r²SCAN", "program": "dft", "energy_above_hull_meV_per_atom": 0, "magnetic_order": "none"}, "notes_on_the_results": {"notes": ["By Löwdin's projections, O2's p orbital along the axis of Vzz holds 1.55 electrons, and the two across it 1.75 each on average. These counts move charge from anions to cations, so they compare only between sites with like neighbours, and to about 0.03 electron. In our tests an imbalance of under 0.2 electron followed the gradient poorly.", "Where the asymmetry is near 1, Vzz's sign and axis say little."]}, "run_times": {"this_property": ["r²SCAN single point with electric field gradients (22 atoms, 6×6×6 k-mesh): 10 s on 4 vCPUs (AMD EPYC).", "r²SCAN single point (22 atoms, 6×6×6 k-mesh): 12 s on 4 vCPUs (AMD EPYC).", "Together these used 88 vCPU-seconds."]}}